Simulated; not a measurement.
{"material": "amorphous Ge₂₃As₁₇Se₆₀", "nominal_atomic_percent": {"As": 17.0, "Ge": 23.0, "Se": 60.0}, "how_its_cells_were_made": "A learned potential (a NEP) cooled 6 melts of about 100 atoms (starting temperature 1200 K) at 0.7 K/ps, under 0.3 GPa, and another, PET-MAD, annealed them. VASP, in r²SCAN+rVV10 without spin, then relaxed each glass's atoms and volume at 0 K. The melts were cooled under a load, which was chosen to bring six trial glasses near their measured densities. So fast a quench leaves more disorder than a real glass has, and the composition may really crystallise or unmix.", "cell": "Number 4 of 6. One cell's values scatter about the glass's.", "atoms_in_the_cell": {"As": 18, "Ge": 24, "Se": 62}, "structure": {"method": "A learned potential's quench, last relaxed in r²SCAN+rVV10 by our DFT code.", "cubic_cell_side_angstrom": 14.519, "positions_angstrom": {"As": [[6.0, 10.61, 13.51], [12.07, 4.76, 2.78], [4.64, 9.19, 0.57], [5.87, 5.3, 9.25], [2.06, 13.54, 12.81], [5.54, 4.98, 12.75], [2.0, 4.3, 3.49], [0.5, 13.29, 1.72], [7.31, 6.01, 7.22], [9.27, 1.96, 13.99], [3.3, 3.83, 7.03], [4.5, 3.1, 9.2], [0.09, 1.69, 5.77], [11.99, 11.92, 1.98], [5.36, 7.42, 12.21], [2.66, 13.22, 4.78], [3.25, 7.88, 13.49], [8.03, 10.41, 2.99]], "Ge": [[12.96, 4.53, 9.66], [13.65, 2.6, 0.17], [12.23, 2.17, 12.04], [5.22, 4.22, 3.99], [9.44, 11.41, 5.85], [1.97, 9.25, 7.2], [3.52, 11.89, 8.21], [6.63, 3.19, 0.88], [0.25, 7.38, 8.83], [8.97, 4.32, 3.12], [14.43, 7.18, 3.26], [14.5, 10.26, 3.88], [6.39, 1.48, 10.12], [10.18, 13.53, 12.3], [12.72, 10.04, 9.98], [1.6, 5.04, 1.15], [11.69, 13.75, 6.84], [1.55, 11.83, 9.9], [10.64, 9.52, 12.14], [4.93, 11.91, 2.27], [4.54, 14.25, 10.69], [8.5, 13.61, 8.86], [10.25, 5.41, 8.4], [8.13, 9.47, 14.04]], "Se": [[12.61, 2.44, 2.28], [6.84, 1.81, 13.51], [10.68, 4.07, 4.7], [10.93, 5.27, 10.66], [12.67, 8.44, 4.0], [13.8, 11.65, 0.51], [13.3, 0.59, 13.45], [4.43, 13.99, 3.25], [5.14, 12.02, 9.89], [9.02, 7.83, 12.52], [7.06, 0.68, 7.92], [10.14, 5.34, 1.38], [1.5, 6.97, 6.85], [1.45, 2.98, 14.5], [1.98, 14.33, 10.47], [4.2, 9.96, 6.98], [8.15, 2.21, 2.45], [12.7, 8.36, 8.3], [4.36, 14.09, 13.11], [3.69, 13.85, 6.9], [2.07, 11.2, 12.15], [10.0, 11.02, 13.88], [9.43, 13.0, 4.02], [0.04, 5.08, 4.5], [8.26, 8.45, 1.65], [1.63, 0.81, 4.12], [11.72, 11.41, 6.49], [3.29, 3.35, 11.08], [13.71, 12.17, 9.7], [13.4, 2.24, 9.99], [1.79, 8.53, 3.38], [5.78, 10.35, 3.84], [1.69, 9.09, 9.66], [9.6, 14.24, 0.1], [14.04, 14.25, 7.05], [7.12, 5.64, 3.82], [9.03, 7.42, 8.13], [1.55, 2.27, 7.64], [7.9, 11.65, 7.61], [13.17, 13.58, 3.14], [4.42, 7.03, 10.01], [14.18, 6.38, 0.96], [8.56, 3.97, 7.53], [9.92, 1.68, 11.61], [3.64, 5.96, 4.21], [7.31, 4.78, 11.03], [10.79, 14.35, 8.95], [10.19, 0.31, 5.31], [3.67, 6.0, 0.45], [12.44, 4.14, 13.32], [12.37, 4.94, 7.39], [12.96, 9.04, 12.14], [8.93, 9.29, 4.96], [3.09, 10.99, 1.11], [5.09, 2.69, 5.83], [6.69, 12.25, 0.66], [7.89, 13.37, 11.17], [0.41, 5.61, 10.36], [0.55, 10.85, 6.35], [7.11, 5.39, 0.08], [4.57, 2.98, 2.02], [10.4, 10.54, 10.03]]}}, "density": {"method": "The volume that VASP's r²SCAN+rVV10 gave after the learned potential's quench.", "known_error": "It was about 4% under the measured density in 32 chalcogenide glasses and films.", "g_per_cm3": 4.33}, "thermal_conductivity": {"method": "Calculated by the harmonic theory of Allen and Feldman, in r²SCAN+rVV10 without spin, by our plane-wave PAW DFT code. That relaxed the cell's atoms again at its volume, to 0.003 eV/Å, and found its force constants by perturbation theory, at 300 eV and Γ. They were interpolated to 4×4×4 wavevectors, with the long-ranged forces of the Born charges. A mode's diffusivity sums its couplings to the others by the heat flux, and we gave that sum's delta function a Gaussian's standard deviation of 0.38 meV, which is four spacings of the lower half of the modes. The modes have Bose–Einstein statistics, and the structure is frozen at every temperature. Anharmonicity, the long free paths of sound waves, any electrons' heat and a film's interfaces are left out.", "known_error": "It usually reads low, and it failed its check on changes. For about 35 chalcogenide glasses and films at room temperature, it gave a median of about 0.75 of the measured value, and 0.6 to 1.15 for eight in ten. Most bulk selenides read about 0.7, as did Ge₂Sb₂Te₅, the best-measured film, while one laboratory's films and two Te-rich glasses mostly read high. It followed the changes among bulk Ge–Ga–Se glasses, but among like tellurides it did worse than assuming none. Other temperatures are unchecked, and many such glasses soften or crystallise below 600 K.", "at_300_k_w_per_m_k": 0.145, "along_x_y_and_z_at_300_k_w_per_m_k": [0.176, 0.116, 0.144], "by_temperature_w_per_m_k": {"100 K": 0.13, "150 K": 0.139, "200 K": 0.142, "250 K": 0.144, "300 K": 0.145, "400 K": 0.147, "500 K": 0.147, "600 K": 0.147}}, "dielectric_response": {"method": "Perturbation theory in r²SCAN+rVV10 by our DFT code, on one shifted k-point, with the ions' part from the harmonic modes at Γ. One soft mode can dominate that part in a cell.", "known_error": "These weren't checked against measurements, and defect levels in a quenched cell's gap can inflate them. In 99 chalcogenide cells the electronic constant was a median 6% above that of a method in VASP, and the static one 9%. In this cell, the program warned that the k-points may be too few for this response.", "electronic_dielectric_constant": 7.55, "static_dielectric_constant": 10.7, "mean_born_charges_e": {"As": 1.18, "Ge": 2.39, "Se": -1.27}}, "run_times": ["r²SCAN+rVV10 relaxation, perturbation theory with a field and Allen–Feldman sums in our DFT code (104 atoms): 1,214 s on 16 vCPUs (AMD EPYC)."]}